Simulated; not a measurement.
{"formula": "CaV0.75Sc1.25O4", "space_group": "P2_1/c", "property": "random alloy", "of": {"alloy": "Ca(V1-xScx)2O4", "x": 0.625}, "method": {"name": "r²SCAN+U (U = 1 eV on V) on a special quasirandom cell of 56 atoms, at 0 K and without the entropy of mixing; the gap is HSE06's without spin–orbit coupling, from that cell's highest filled level to its lowest empty one", "program": "The DFT code, and icet 4.0 for the arrangement", "known_error": "In our tests on seven magnetic oxides of Ti or V, HSE06's gap was 0.9 to 2.2 eV wider than the measured one."}, "notes": ["The gap is that of one small arrangement, whose outermost levels may lie on a few atoms, so it can differ in a larger cell.", "r²SCAN+U can choose the wrong magnetic order for an end member, or give one to a crystal that really has none.", "In so small a cell the nearest of the shared sites are filled in an ordered way, and not at random.", "The distances are means over each shared site's 6 nearest atoms.", "V is spread evenly over 2 kinds of site, though real atoms may prefer one.", "The formation energy is relative to fcc Ca, hcp Sc (ferromagnetic in r²SCAN, unlike the real metal; the moments lower that metal by about 40 meV per Sc atom), V's fitted energy and O₂'s fitted energy."], "values": {"band_gap_eV": 2.95, "mixing_energy_meV_per_atom": 10.5, "interaction_parameter_eV_per_shared_site": 0.157, "formation_energy_eV_per_atom": -3.404, "net_spin_moment_μB_per_atom": null, "mean_sizes_of_spin_moments_in_atomic_spheres_μB": {"V": 1.5}, "density_g_per_cm3": 4.17, "volume_Å3_per_atom": 11.3, "volume_above_vegards_law_percent": 0.1, "mean_nearest_neighbour_distances_Å": {"V–O": 2.06, "Sc–O": 2.12}}, "structure": {"cell": {"a": 3.096, "b": 10.938, "c": 9.346, "beta": 90.24}, "sites": [["Ca", "4e", 0.2474, 0.1532, 0.2452], [{"V": 0.375, "Sc": 0.625}, "4e", 0.2516, 0.112, 0.57], [{"V": 0.375, "Sc": 0.625}, "4e", 0.2517, 0.606, 0.5798], ["O", "4e", 0.2452, 0.2171, 0.979], ["O", "4e", 0.2494, 0.5746, 0.0802], ["O", "4e", 0.252, 0.5241, 0.3786], ["O", "4e", 0.2557, 0.6694, 0.7905]], "relaxed_in": "r²SCAN+U", "starting_structure": "one between the relaxed CaV2O4 and CaSc2O4, both begun in the structure of CaV2O4, which is a measured one from the Crystallography Open Database"}, "ground_state": {"method": "r²SCAN+U", "program": "dft", "energy_above_hull_meV_per_atom": 11}, "notes_on_the_results": {"notes": ["The cell's spins were started in the antiferromagnetic order that was found for CaV2O4, with its ions' orbitals filled as in the end members. No other start was tried, so a lower state may exist, and a real alloy's spins may be disordered. The mixing energy is taken from each end member's own lowest state, which for CaSc2O4 has no moments.", "The cell's net moment of 0.07 μB per atom doesn't count as a value, since it depends on how this one arrangement shares the atoms between the two directions of spin.", "The structure is the supercell's average, in CaV2O4's symmetry, and the atoms lie up to 0.10 Å from its sites. A learned potential took the relaxation's first steps, and DFT finished it."]}, "run_times": {"this_property": ["The learned potential PET-OMat, first guess at the structure, which DFT may not use (28 atoms): 9 s on 4 vCPUs (Intel Xeon).", "r²SCAN+U single point, 123 runs (spin-polarised): from 12 s (28 atoms, 32 k-points) to 2.2 min (28 atoms, 56 k-points, light settings) on 16 vCPUs (AMD EPYC), summing to 84 min.", "r²SCAN+U single point, 7 runs (28 atoms): from 11 s (56 k-points, light settings) to 5.2 min (128 k-points, spin-polarised) on 4 vCPUs, summing to 11 min.", "r²SCAN+U single point, 4 runs (spin-polarised): from 4 s (28 atoms, 40 k-points) to 5 s (56 atoms, 72 k-points) on one H100 GPU, summing to 19 s.", "r²SCAN+U search for the lowest filling of the orbitals, 4 runs (spin-polarised, light settings): from 99 s (56 atoms, 4 k-points) to 5.2 min (28 atoms, 10 k-points) on 4 vCPUs, summing to 14 min.", "r²SCAN+U relaxation, 15 runs (spin-polarised): from 25 s (28 atoms, 144 k-points, 2 steps) to 2.9 min (56 atoms, 45 k-points, 9 steps) on 16 vCPUs, summing to 23 min.", "r²SCAN+U relaxation, 2 runs (spin-polarised): 2.5 min (56 atoms, 16 k-points, 10 steps) and 3.4 min (28 atoms, 40 k-points, 9 steps) on 4 vCPUs.", "r²SCAN+U single point, 2 runs (28 atoms, 56 k-points, spin-polarised, light settings): 64 to 85 s each on 16 vCPUs (AMD EPYC).", "r²SCAN+U single point with band energies, 3 runs (56 atoms, 72 k-points, spin-polarised): from 70 s (bands at 19 k-points) to 2.2 min (bands at 69 k-points) on 16 vCPUs (AMD EPYC), summing to 5.0 min.", "The learned potential PET-MAD, first guess at the structure, which DFT may not use (56 atoms): 15 s on 4 vCPUs (AMD EPYC).", "r²SCAN single point, 4 runs: from 6 s (28 atoms, 120 k-points) to 30 s (56 atoms, 60 k-points) on 16 vCPUs, summing to 90 s.", "r²SCAN relaxation, 2 runs (56 atoms): 18 s (16 k-points, 7 steps) and 20 s (8 k-points, 5 steps) on 16 vCPUs.", "r²SCAN single point with band energies, 2 runs (28 atoms, 120 k-points): 6 s (bands at 4 k-points) and 20 s (bands at 74 k-points) on 16 vCPUs.", "The learned potential PET-OMat, relaxations of the shaken end members, with the choice of their supercell (56 atoms): 65 s on 4 vCPUs (AMD EPYC).", "icet and the learned potential PET-OMat, search for a special quasirandom structure, and its relaxation to start DFT from (56 atoms): 65 s on 4 vCPUs (AMD EPYC).", "r²SCAN+U relaxation, unconverged (56 atoms, 18 k-points, spin-polarised, 6 steps): 2.0 min on 16 vCPUs (AMD EPYC).", "r²SCAN+U relaxation (56 atoms, 18 k-points, spin-polarised, 6 steps): 95 s on 16 vCPUs (AMD EPYC).", "r²SCAN+U single point (56 atoms, 60 k-points, spin-polarised): 2.2 min on 16 vCPUs (AMD EPYC).", "r²SCAN+U single point with band energies, 2 runs (56 atoms, 60 k-points, spin-polarised): 3.5 min (bands at 83 k-points) and 15 min (bands at 52 k-points) on 16 vCPUs.", "HSE06 single point with band energies (56 atoms, 12 k-points, bands at 3 k-points, spin-polarised): 6.9 min on 32 vCPUs (Intel Xeon).", "Together these used 43 vCPU-hours and 19 s of an H100.", "Its runs, timed or not, include those on its pure end members."]}}